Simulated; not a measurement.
{"formula": "SrLaRh2O6", "space_group": "Imm2", "property": "Bader charges", "method": {"name": "r²SCAN, with Bader's analysis of the density", "program": "our DFT code", "known_error": "In our tests on over 100 crystals, our DFT code's and VASP's mean charges of an element differed by 0.01 e in the median, and by about 0.3 e at most, in perchlorates, where our DFT code's match a calculation with all the electrons."}, "notes": ["A Bader charge is not an oxidation state: in a salt it's usually smaller, and in an alloy it also counts how the atoms share the space.", "Our own script averages the atoms' charges, and gives any maximum of the density on a bond between two like atoms of a non-metal or metalloid to those atoms.", "Electrons between the atoms, as in an electride, count as an atom's unless the density has a maximum there.", "The remaining notes are on the crystal's structure and ground state.", "Without a U, r²SCAN can turn an insulating oxide or halide with moments into a metal.", "r²SCAN can give a metal moments that are too large, or that the real one lacks, and can choose the wrong order."], "caution": "The crystal's structure or ground state is in some doubt; see the notes after the results.", "structure": {"cell": {"a": 5.484, "b": 7.926, "c": 5.652}, "sites": [["Sr", "2a", 0, 0, 0], ["La", "2b", 0, 0.5, 0.0157], ["Rh", "4d", 0, 0.2498, 0.5075], ["O", "2a", 0, 0, 0.4228], ["O", "2b", 0, 0.5, 0.5991], ["O", "8e", 0.2454, 0.3026, 0.2518]], "relaxed_in": "r²SCAN", "starting_structure": "a calculated one, made by putting other elements into a structure from the Materials Project or the Crystallography Open Database and relaxing it with the learned potential PET-OMat"}, "values": {"mean_charges_e": {"Sr": 1.62, "La": 2.16, "Rh": 1.48, "O": -1.12}, "mean_basin_volumes_Å3": {"Sr": 15.2, "La": 17.5, "Rh": 11.1, "O": 11.3}}, "ground_state": {"method": "r²SCAN", "program": "our DFT code", "energy_above_hull_meV_per_atom": 15, "magnetic_order": "ferromagnetic", "kind_of_order_is_decided_in_this_method": false}, "notes_on_the_results": {"notes": ["The remaining notes are on the crystal's structure and ground state.", "The crystal's relaxation began in space group R32 with 10 atoms in the primitive cell, and didn't keep that symmetry.", "Another structure of this formula, one built by analogy with a form of SrPrMn₂O₆, in space group Pmn2_1, lies 14 meV per atom below the crystal.", "The magnetic order is undecided, since the lowest states are too close to rank with confidence."]}, "run_times": {"this_property": ["Our DFT code, r²SCAN single point with Bader charges (20 atoms, 392 k-points, spin-polarised): 3.5 min on 16 vCPUs (Intel Xeon)."]}}